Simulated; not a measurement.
{"formula": "KZn4P3", "space_group": "R-3m", "property": "orbital make-up of the electronic states", "method": {"name": "r²SCAN, with Löwdin's projections of the states", "program": "our DFT code", "known_error": "In our tests on 61 crystals, our DFT code and VASP agreed within 0.05 eV on a centre and 1 point on a share nine times in ten, but another choice of orbitals often changes a share by 10 to 60% of itself, and typically moves a centre by 0.1 eV, or by 0.3 for an early metal's d and 0.7 for a metal's p."}, "notes": ["Our DFT code projects the states on free atoms' orbitals, made orthogonal by Löwdin's method, and our own script averages over energy, so counts and shares are approximate.", "A shell's centre is the mean energy of the middle 80% of its filled states, over all its element's atoms, and its marks are the means around their 10% and 90% points. Its count includes its share of the bonds, so a formally empty shell has one too.", "In our tests against measurement (in arXiv:1505.05245 and arXiv:2007.11150), r²SCAN put the d states of Zn and Cd 1.6 to 3.2 eV too high.", "Energies are from the valence-band top, and states are counted down to −17 eV. A shell may have gaps between its marks, so its centre is a mean and needn't be a level. Weight in a distant band can pull a mark far out, and the centre too.", "The shares of the highest filled and the lowest empty state are means over any states that are degenerate with them. Those within 0.3 eV can differ, since a flatter band nearby can outweigh that state."], "caution": "Some of these results are doubtful; see the notes after them.", "structure": {"cell": {"a": 4.015, "c": 34.23}, "sites": [["K", "3a", 0, 0, 0], ["Zn", "6c", 0, 0, 0.1964], ["Zn", "6c", 0, 0, 0.4134], ["P", "3b", 0, 0, 0.5], ["P", "6c", 0, 0, 0.265]], "relaxed_in": "r²SCAN", "starting_structure": "a measured one from the Crystallography Open Database"}, "values": {"filled_shells": {"K 3p": {"electrons_per_atom": 6.0, "centre_eV": -14.69, "lower_mark_eV": -14.8, "upper_mark_eV": -14.6}, "Zn 3d": {"electrons_per_atom": 10.0, "centre_eV": -7.43, "lower_mark_eV": -7.9, "upper_mark_eV": -6.9}, "P 3p": {"electrons_per_atom": 4.8, "centre_eV": -2.96, "lower_mark_eV": -6.4, "upper_mark_eV": -1.0}}, "shares_within_0.3_eV_of_the_valence_band_top_percent": {"P 3p": 88, "Zn 3d": 7, "the rest": 5}, "shares_within_0.3_eV_of_the_conduction_band_bottom_percent": {"P 3p": 19, "Zn 3d": 1, "the rest": 80}, "shares_of_the_highest_filled_state_percent": {"P 3p": 89, "Zn 3d": 7, "the rest": 4}, "shares_of_the_lowest_empty_state_percent": {"P 3p": 19, "Zn 3d": 1, "the rest": 80}}, "ground_state": {"method": "r²SCAN", "program": "our DFT code", "energy_above_hull_meV_per_atom": 0, "magnetic_order": "none"}, "notes_on_the_results": {"notes": ["The highest energy at which K 3p holds most of the states is −14.56 eV, and the next band begins 1.90 eV above that.", "The rest of the states lies in shells that aren't named, such as most elements' outer s, or in no orbital, as between the atoms. At the conduction-band bottom it is so large that the named shells are a poor description. Most metals' empty p shells aren't projected on, so their neighbours' counts and shares take in part of that weight.", "The remaining notes are on the crystal's structure and ground state.", "Learned potentials relaxed some other structures of this formula and put them higher, and DFT didn't calculate them, so one may still be lower.", "At its size, the gap in r²SCAN is typically 20 to 40% too narrow, by our tests, and can be under half the real one."]}, "run_times": {"this_property": ["Our DFT code, r²SCAN single point with density of states (8 atoms, 9×9×9 k-mesh, 16×16×16 k-mesh for the density of states): 18 s on 16 vCPUs (AMD EPYC)."]}}